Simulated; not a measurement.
{"formula": "Sc3Sb", "space_group": "Pmmn", "property": "relaxed structure and formation energy", "method": {"name": "r²SCAN", "program": "dft", "known_error": "On compounds other than oxides and halides in our tests, it missed measured formation enthalpies by 0.06 eV per atom and volumes by 1.6% on average. Its competing phases and elements may have used any of our builds. Put on one zero, their energies agreed within 0.13 meV per atom in nine of ten, but about one magnetic run in fifty ended in another state."}, "notes": ["A learned potential took the relaxation's first steps, and DFT finished it. No distortion of lower symmetry was looked for, except any that an order of spins or orbitals brings, so the crystal may be unstable against one.", "The values with spin–orbit coupling rest on a further run, with no atom moved and the spins started along c. All the others leave it out.", "The hull is built from a list of measured and predicted phases of these elements, in the same method. Most of those were relaxed by a learned potential and then loosely by DFT, which in a few left the potential's cell as it was.", "In our tests the cohesive energies of 22 transition metals missed by 0.4 eV per atom on average, and a compound carries its elements' errors in proportion.", "The states at the Fermi level are averaged over about 0.1 eV.", "A label such as Sc1 counts that element's sites, in the structure's order.", "The formation energy is relative to hcp Sc (ferromagnetic in r²SCAN, unlike the real metal; the moments lower that metal by about 40 meV per Sc atom) and rhombohedral Sb."], "caution": "Some of these results are doubtful; see the notes after them.", "values": {"formation_energy_eV_per_atom": -0.567, "energy_above_hull_meV_per_atom": 107, "cohesive_energy_eV_per_atom": 4.22, "band_gap_eV": 0.0, "states_at_fermi_level_per_eV_per_atom": 0.6, "unenhanced_sommerfeld_coefficient_mJ_per_K2_per_mol_of_atoms": 1.42, "density_g_per_cm3": 4.74, "volume_Å3_per_atom": 22.46, "magnetic_order": "antiferromagnetic", "kind_of_order_is_decided_in_this_method": true, "net_moment_μB_per_formula_unit": 0.0, "formation_energy_with_spin_orbit_eV_per_atom": -0.566, "band_gap_with_spin_orbit_eV": 0.0, "states_at_fermi_level_with_spin_orbit_per_eV_per_atom": 0.6, "dimensions_of_bonding": 3, "is_polar": false, "nearest_neighbours_Å": {"Sc–Sc": 2.97, "Sc–Sb": 3.04}, "neighbours": {"Sc1": "4 Sb (2 at 3.04 and 2 at 3.07 Å) and 8 Sc (2 at 3.22, 4 at 3.26 and 2 at 3.29 Å) [anticuboctahedron]", "Sc2": "8 Sc at 2.97 to 3.29 Å and 4 Sb (2 at 3.18, 1 at 3.19 and 1 at 3.37 Å) [anticuboctahedron]", "Sb": "12 Sc at 3.04 to 3.37 Å [anticuboctahedron]"}, "lowest_mixture_of_other_formulas": [{"formula": "Sc2Sb", "space_group": "P4/nmm", "share_of_atoms": 0.75, "formation_energy_eV_per_atom": -0.899, "structure_is_from": "the Materials Project"}, {"formula": "Sc", "share_of_atoms": 0.25}], "energy_above_that_mixture_meV_per_atom": 107}, "structure": {"origin_choice": 2, "cell": {"a": 5.119, "b": 6.068, "c": 5.785}, "sites": [["Sc", "2a", 0.25, 0.25, 0.1344], ["Sc", "4e", 0.25, 0.0051, 0.6414], ["Sb", "2b", 0.25, 0.75, 0.1584]], "relaxed_in": "r²SCAN", "before_relaxation": {"source": "a calculated one from the Alexandria database", "space_group": "Pmmn", "origin_choice": 2, "cell": {"a": 5.063, "b": 6.127, "c": 5.816}, "sites": [["Sc", "2a", 0.25, 0.25, 0.1387], ["Sc", "4e", 0.25, 0.0048, 0.6444], ["Sb", "2b", 0.25, 0.75, 0.1599]]}}, "notes_on_the_results": {"notes": ["Another structure of this formula, one built by analogy with a form of Y₃Sb, in space group P4_2/n, lies 63 meV per atom below the crystal. That structure has a formation energy of −0.630 eV per atom and 24.1 Å³ per atom, and is listed with 32 atoms in its primitive cell. On its own mesh of k-points, that structure's gap is zero in r²SCAN (a full calculation may find another magnetic order, and a gap that differs by about 1 eV).", "DFT often gives a metal weak moments that the real one lacks, so this one's may not be real."]}, "run_times": {"relaxation_and_ground_state": ["The learned potential PET-MAD, first guess at the structure, which DFT may not use (8 atoms): 14 s on 4 vCPUs (AMD EPYC).", "r²SCAN single point, 11 runs (8 atoms): from 11 s (180 k-points, light settings) to 2.8 min (180 k-points, spin-polarised, light settings) on 4 vCPUs (Intel Xeon), summing to 9.1 min.", "r²SCAN single point, 15 runs (spin-polarised): from 7 s (16 atoms, 90 k-points, light settings) to 21 s (16 atoms, 105 k-points, light settings) on 16 vCPUs, summing to 3.8 min.", "r²SCAN relaxation, 4 runs (spin-polarised): from 24 s (16 atoms, 240 k-points, 2 steps) to 63 s (16 atoms, 120 k-points, 5 steps) on 16 vCPUs, summing to 2.6 min.", "r²SCAN single point (8 atoms, 180 k-points, spin-polarised, light settings): 5.1 min on 4 vCPUs (Intel Xeon).", "r²SCAN single point with band energies (16 atoms, 240 k-points, bands at 176 k-points, spin-polarised): 65 s on 16 vCPUs (Intel Xeon).", "r²SCAN single point with density of states (16 atoms, 60 k-points, 480-point k-mesh for the density of states, spin-polarised): 34 s on 16 vCPUs (Intel Xeon).", "r²SCAN+SOC single point with density of states (16 atoms, 60 k-points, 480-point k-mesh for the density of states): 3.4 min on 16 vCPUs (Intel Xeon).", "Together these used 4.0 vCPU-hours."]}}